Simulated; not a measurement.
{"formula": "Pd2Pt5Al", "space_group": "I4/mmm", "property": "electric field gradients and quadrupole couplings", "method": {"name": "r²SCAN", "program": "our DFT code", "known_error": "These runs use's own PAW data, which differ from the ground state's."}, "notes": ["The gradients are for atoms at rest. Vzz is the tensor's principal value of largest size. A coupling is the size of eQVzz/h, for the isotope's tabulated quadrupole moment Q (Stone, IAEA, INDC(NDS)-0833, 2021). A site's number counts its element's sites in the structure's order.", "Spin–orbit coupling is left out, which can move the gradients at and beside Pt. In our tests it moved some heavy elements' by next to nothing, and Bi's in Bi₂Se₃ by over half."], "caution": "Some of these results are doubtful; see the notes after them.", "values": {"sites": {"Pd": {"Vzz_1e21_V_per_m2": 0.25, "asymmetry": 0.0, "isotope": "105Pd", "quadrupole_coupling_size_MHz": 3.95, "highest_NQR_line_MHz": 1.18}, "Pt1": {"Vzz_1e21_V_per_m2": -5.05, "asymmetry": 0.0, "Vzz_axis": "along c"}, "Pt2": {"Vzz_1e21_V_per_m2": -3.79, "asymmetry": 0.89, "Vzz_axis": "at right angles to c"}, "Al": {"Vzz_1e21_V_per_m2": -0.58, "asymmetry": 0.0, "isotope": "27Al", "quadrupole_coupling_size_MHz": 2.07, "highest_NQR_line_MHz": 0.621}}}, "structure": {"cell": {"a": 3.916, "c": 15.545}, "sites": [["Pd", "4e", 0, 0, 0.2464], ["Pt", "2a", 0, 0, 0], ["Pt", "8g", 0, 0.5, 0.1205], ["Al", "2b", 0, 0, 0.5]], "relaxed_in": "r²SCAN", "starting_structure": "a guess, made by putting other elements into another crystal's structure, and relaxing or resizing it with learned potentials"}, "ground_state": {"method": "r²SCAN", "program": "our DFT code", "energy_above_hull_meV_per_atom": 0, "magnetic_order": "none"}, "notes_on_the_results": {"notes": ["By Löwdin's projections in our DFT code, Pt1's d orbitals hold 8.90 electrons, and dxy + dx²−y² − (dxz + dyz)/2 − dz² is +0.10, with z along the axis of Vzz; Pt2's d orbitals hold 8.98 electrons, and dxy + dx²−y² − (dxz + dyz)/2 − dz² is +0.08, with z along the axis of Vzz. These counts move charge from anions to cations, so they compare only between sites with like neighbours, and to about 0.03 electron. A positive imbalance makes Vzz more positive, but uneven p orbitals, which aren't counted, often outweigh it.", "The gradient at Pd, Pt1 and Pt2 is what is left of large parts that cancel. In our repeats of gradients over 0.3 × 10²¹ V/m² that passed our other checks, our DFT code's and VASP's sizes differed by over a quarter at 3 of 36 sites of Pd.", "At Pd and Al, a coarser mesh of k-points may change the gradient by up to a quarter, or by 0.04 × 10²¹ V/m² where it is small.", "We haven't compared a gradient at Pt1 and Pt2 with measurement, so the known error doesn't cover it.", "Where the asymmetry is near 1, Vzz's sign and axis say little.", "The remaining notes are on the crystal's structure and ground state.", "Learned potentials relaxed some other structures of this formula and put them higher, and DFT didn't calculate them, so one may still be lower."]}, "run_times": {"this_property": ["Our DFT code, r²SCAN single point with electric field gradients (8 atoms, 3,456 k-points): 62 s on 4 vCPUs (Intel Xeon).", "Our DFT code, r²SCAN single point with electric field gradients on a coarser k-mesh as a check (8 atoms, 1,600 k-points): 60 s on 4 vCPUs (Intel Xeon).", "Our DFT code, r²SCAN single point (8 atoms, 800 k-points): 21 s on 4 vCPUs (AMD EPYC).", "Together these used 9.5 vCPU-minutes."]}}